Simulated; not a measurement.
{"formula": "SrAgZnSi2", "space_group": "I-4m2", "property": "Bader charges", "method": {"name": "r²SCAN, with Bader's analysis of the density", "program": "our DFT code", "known_error": "In our tests on over 100 crystals, our DFT code's and VASP's mean charges of an element differed by 0.01 e in the median, and by about 0.3 e at most, in perchlorates, where our DFT code's match a calculation with all the electrons."}, "notes": ["A Bader charge is not an oxidation state: in a salt it's usually smaller, and in an alloy it also counts how the atoms share the space.", "Our own script averages the atoms' charges, and gives any maximum of the density on a bond between two like atoms of a non-metal or metalloid to those atoms.", "Electrons between the atoms, as in an electride, count as an atom's unless the density has a maximum there."], "values": {"mean_charges_e": {"Sr": 1.38, "Ag": -0.41, "Zn": 0.14, "Si": -0.55}, "mean_basin_volumes_Å3": {"Sr": 18.0, "Ag": 20.9, "Zn": 16.1, "Si": 21.4}}, "structure": {"cell": {"a": 4.313, "c": 10.517}, "sites": [["Sr", "2a", 0, 0, 0], ["Ag", "2c", 0, 0.5, 0.25], ["Zn", "2d", 0, 0.5, 0.75], ["Si", "4e", 0, 0, 0.3872]], "relaxed_in": "r²SCAN", "starting_structure": "a calculated one from the Open Quantum Materials Database"}, "ground_state": {"method": "r²SCAN", "program": "our DFT code", "energy_above_hull_meV_per_atom": 0, "magnetic_order": "none"}, "run_times": {"this_property": ["Our DFT code, r²SCAN single point with Bader charges (5 atoms, 864 k-points): 14 s on 4 vCPUs (AMD EPYC)."]}}